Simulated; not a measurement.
{"formula": "EuIn2Sn", "space_group": "P4/mmm", "property": "magnetic ground state among collinear orders", "method": {"name": "r²SCAN", "program": "dft", "known_error": "On compounds whose moments are Eu's in our tests, it told rightly whether a magnet has a net moment or is an antiferromagnet in 40 of 65, gave a net moment to 25 of the 51 antiferromagnets, and gave moments to all 6 that have no magnetic order. Its competing phases and elements may have used any of our builds. Put on one zero, their energies agreed within 0.13 meV per atom in nine of ten, but about one magnetic run in fifty ended in another state."}, "notes": ["The moments are spins alone, and a site's is that within a sphere whose radius is about 0.4 of its atom's shortest bond.", "The values with spin–orbit coupling rest on a further run, with no atom moved and the spins started along c. All the others leave it out.", "r²SCAN puts Eu's filled 4f levels too high, which narrows the gap of a compound of divalent Eu or closes it, and its volume can be 5% too small.", "r²SCAN can choose the wrong magnetic order in a metal."], "caution": "Some of these results are doubtful; see the notes after them.", "structure": {"cell": {"a": 4.648, "c": 4.872}, "sites": [["Eu", "1a", 0, 0, 0], ["In", "2e", 0, 0.5, 0.5], ["Sn", "1c", 0.5, 0.5, 0]], "relaxed_in": "r²SCAN", "starting_structure": "a calculated one from the Alexandria database"}, "values": {"magnetic_order": "antiferromagnetic", "kind_of_order_is_decided_in_this_method": true, "net_moment_μB_per_formula_unit": 0.0, "site_moments_μB": {"Eu": [6.83, -6.83]}, "with_spin_orbit": {"sizes_of_spin_moments_μB": {"Eu": 6.79}}, "without_it_on_the_same_k_points": {"sizes_of_spin_moments_μB": {"Eu": 6.83}}, "list_of_orders": [{"order": "the ground state's order (spins opposed in half of the Eu–Eu pairs at 4.66 Å and all at 4.85 Å)", "energy_meV_per_magnetic_atom": -36}, {"order": "spins opposed in half of the Eu–Eu pairs at 4.66 Å and none at 4.85 Å", "energy_meV_per_magnetic_atom": -12.2}, {"order": "spins opposed in all of the Eu–Eu pairs at 4.66 Å and all at 4.85 Å", "energy_meV_per_magnetic_atom": -10.2}, {"order": "spins opposed in all of the Eu–Eu pairs at 4.66 Å and none at 4.85 Å", "energy_meV_per_magnetic_atom": -6.5}, {"order": "parallel spins", "energy_meV_per_magnetic_atom": 0}]}, "ground_state": {"method": "r²SCAN", "program": "dft", "energy_above_hull_meV_per_atom": 0}, "notes_on_the_results": {"notes": ["By their coarse meshes of k-points, the list's energies can be several meV off.", "Spins are opposed in half of the Eu–Eu pairs at 4.65 Å and in all at 4.87 Å. The spins form alternating (101) layers, 3.4 Å apart.", "This is the lowest state found from six collinear starts. The list's distances and energies, per Eu, are from rougher runs with fewer k-points, on the structure relaxed from parallel spins. With the two compared states relaxed and with the full k-points, this state lies 28 meV per Eu below parallel spins. The list leaves out further states, from −2.7 up.", "In its magnetic order, a distortion strains the crystal by up to 0.4%, which is averaged out in the structure that is given."]}}